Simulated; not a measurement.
{"formula": "MnNiPtAl", "space_group": "I-4m2", "property": "plasma frequency and Fermi velocity", "method": {"name": "r²SCAN", "program": "The DFT code and BoltzTraP2 26.3.1", "known_error": "In our tests on 28 metals, its plasma frequencies missed the measured ones by 13% in the median and were mostly too high, most of all in the magnets Fe and FeSn, at 1.7 and 2.6 times the measured."}, "notes": ["BoltzTraP2 interpolated the bands from 330 irreducible k-points. The sums over the Fermi surface are at 300 K, without spin–orbit coupling. The plasma frequency is Drude's, unscreened. All electrons are taken to have one mean free path λ, which isn't calculated. Correlations that make electrons heavier are left out.", "These are the figures of the magnetic order that is given, and can change much with that order.", "The remaining notes are on the crystal's structure and ground state.", "r²SCAN can give a metal moments that are too large, or that the real one lacks, and can choose the wrong order."], "structure": {"cell": {"a": 3.977, "c": 6.768}, "sites": [["Mn", "2a", 0, 0, 0], ["Ni", "2c", 0, 0.5, 0.25], ["Pt", "2d", 0, 0.5, 0.75], ["Al", "2b", 0, 0, 0.5]], "relaxed_in": "r²SCAN", "starting_structure": "a calculated one from the Alexandria database"}, "values": {"plasma_frequency_eV": 6.44, "rms_fermi_velocity_1e5_m_per_s": 8.42, "resistivity_times_mean_free_path_1e-16_ohm_m2": 10.2, "lowest_plasma_frequency_eV": 5.39, "highest_plasma_frequency_eV": 8.14, "resistivity_times_mean_free_path_along_best_axis_1e-16_ohm_m2": 6.01, "resistivity_times_mean_free_path_along_worst_axis_1e-16_ohm_m2": 15.7, "spin_polarisation_of_current_percent": 47}, "ground_state": {"method": "r²SCAN", "program": "dft", "energy_above_hull_meV_per_atom": 6, "magnetic_order": "ferromagnetic"}, "notes_on_the_results": {"notes": ["The plasma frequency is 5.39 eV in the ab plane and 8.14 along c, with a root mean square of 6.44.", "The resistivity times λ is 15.7 × 10⁻¹⁶ Ω m² in the ab plane and 6.01 along c, with a harmonic mean of 10.2.", "The mean plasma frequency is 5.51 eV for the majority spin and 3.33 eV for the minority spin, which add in squares. In these sums the two spins have 0.17 and 0.13 states per eV and atom, with root-mean-square velocities of 9.53 and 6.65 × 10⁵ m/s. With one relaxation time, the current's spin polarisation is 47%, in favour of the majority spin."]}, "run_times": {"this_property": ["r²SCAN single point with band energies, 3 runs (4 atoms, 3,888 k-points, spin-polarised): from 13 s (bands at 163 k-points) to 16 s (bands at 330 k-points) on 16 vCPUs (AMD EPYC), summing to 43 s.", "BoltzTraP2, band interpolation and Boltzmann transport, 2 runs (4 atoms, 7 bands): 13 s (163 irreducible k-points) and 13 s (330 irreducible k-points) on 4 vCPUs (AMD EPYC).", "Together these used 13 vCPU-minutes."]}}